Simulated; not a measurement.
{"formula": "LaAl2Ge2", "space_group": "I4/mmm", "property": "optical response and colour of a metal", "method": {"name": "r²SCAN", "program": "dft", "known_error": "In our tests on 21 metals, its reflectance near 633 nm missed the measured one by 4 percentage points in the median, but by 19 to 28 in copper, TiN and AuAl₂, and in an earlier test by 38 in VN."}, "notes": ["The spectrum is that of independent particles, without local fields or spin–orbit coupling. The free electrons' damping isn't calculated, but taken as 0.1 eV. The transitions between bands are smeared by 0.1 eV, and their lifetimes, which would smooth peaks and dips, are left out.", "A reflectance is a flat surface's at normal incidence, and the colour is that of its mirror reflection in daylight. They and ε are means over polarisations. The film is free-standing and has that mean ε, and the sunlight is AM1.5G. The sphere is far smaller than the wavelength, and a value for a range is a mean over photon energy. The dip is the lowest clear local minimum from 390 to 750 nm, and its place is only rough.", "r²SCAN misplaces the f levels of La, so the transitions from or to them are unreliable.", "The lowest plasmon is taken as the first energy at which ε₁ rises through zero with an ε₂ under 2, or under 5 if that zero is sharp. The strongest peak of energy loss can lie far higher. Over 8 eV ε₁ often grazes zero, so the plasmon can be many eV wide, and another zero could have counted. Its energy hasn't been tested against measurement."], "structure": {"cell": {"a": 4.101, "c": 12.254}, "sites": [["La", "2a", 0, 0, 0], ["Al", "4d", 0, 0.5, 0.25], ["Ge", "4e", 0, 0, 0.3784]], "relaxed_in": "r²SCAN", "starting_structure": "a calculated one from the Alexandria database"}, "values": {"unscreened_plasma_energy_of_free_electrons_eV": 4.94, "least_unscreened_plasma_energy_over_polarisations_eV": 4.08, "polarisation_of_plasmon_and_onset": "along c", "lowest_plasmon_eV": 14.24, "interband_onset_eV": null, "reflectance_percent": {"450 nm": 63, "550 nm": 57, "633 nm": 53, "650 nm": 53}, "permittivity_at_633_nm": {"ε1": 9.3, "ε2": 24}, "dip_in_reflectance": {"wavelength_nm": 650, "reflectance_percent": 53}, "interband_ε2": {"0.5 eV": 28, "0.75 eV": 32, "1 eV": 25, "1.25 eV": 25, "1.5 eV": 25, "2 eV": 24, "3 eV": 18, "5 eV": 8.7}, "colour_CIELAB": {"L*": 80, "a*": -1, "b*": -5, "C*": 5}, "sunlight_absorbed_by_an_opaque_piece_percent": 41, "daylight_through_a_10_nm_film_percent": 15, "width_of_hyperbolic_range_eV": 0.0, "absorption_of_a_small_sphere_in_water_um2_per_um3": {"400 to 700 nm": 9.6, "700 to 1350 nm": 4.2}, "mean_interband_ε2_from_800_to_2500_nm": 27}, "ground_state": {"method": "r²SCAN", "program": "dft", "energy_above_hull_meV_per_atom": 99, "magnetic_order": "none"}, "notes_on_the_results": {"notes": ["The free electrons' plasma energy is 4.94 eV (4.1 across c and 6.3 along c). The plasmon is given for light polarised along c, where the crystal conducts best. With the transitions between bands, the lowest plasmon lies at 14.24 eV, where that polarisation's ε₁ rises through zero and ε₂, with the free electrons' part, is 0.20.", "Up to 8 eV, the mean ε₂ of the transitions between bands has local peaks of 30 at 2.5 eV and 21 at 3.5 eV. For light polarised along c, the ε₂ of the transitions between bands is already over 1 at 0.3 eV, the lowest energy that is looked at, so no onset is given. A clear window, in which it stays under 1 just above the plasmon, is looked for only where the plasmon lies under 5 eV.", "At 633 nm, by axis, ε is 14 + 23i across c and −1.1 + 25i along c. Depending on the polarisation, it reflects 51% across c and 58% along c, a contrast of 7 points.", "The absorption of a small sphere of it in water has no strong, clear peak between 0.5 and 5 eV, but rises to 44 μm² per μm³ by 5 eV. The sphere's plasmon needs ε₁ near −3.5 and a small ε₂.", "From 0.82 eV to 2.63 eV, ε₁ is negative for one polarisation and positive for another, and that is the widest of several such stretches. But to count as hyperbolic it has to be larger in size than ε₂ in both, and no such range is 0.05 eV wide. Within that stretch it comes nearest at 1.05 eV, where ε is 10 + 19i across c and −21 + 41i along c.", "The remaining notes are on the crystal's structure and ground state.", "The crystal lies 99 meV per atom above another structure of this formula, a measured one (COD 1537015) in space group P-3m1."]}, "run_times": {"this_property": ["r²SCAN single point with independent-particle optics (5 atoms, 576 k-points, 68 bands, k·p interpolation between the k-points): 66 s on 4 vCPUs (Intel Xeon)."]}}